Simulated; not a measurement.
{"formula": "Zn2SeS", "space_group": "R3m", "property": "orbital make-up of the electronic states", "method": {"name": "r²SCAN, with Löwdin's projections of the states", "program": "our DFT code", "known_error": "In our tests on 61 crystals, our DFT code and VASP agreed within 0.05 eV on a centre and 1 point on a share nine times in ten, but another choice of orbitals often changes a share by 10 to 60% of itself, and typically moves a centre by 0.1 eV, or by 0.3 for an early metal's d and 0.7 for a metal's p."}, "notes": ["Our DFT code projects the states on free atoms' orbitals, made orthogonal by Löwdin's method, and our own script averages over energy, so counts and shares are approximate.", "A shell's centre is the mean energy of the middle 80% of its filled states, over all its element's atoms, and its marks are the means around their 10% and 90% points. Its count includes its share of the bonds, so a formally empty shell has one too.", "In our tests against measurement (in arXiv:1505.05245 and arXiv:2007.11150), r²SCAN put the d states of Zn and Cd 1.6 to 3.2 eV too high.", "Energies are from the valence-band top, and states are counted down to −17 eV. A shell may have gaps between its marks, so its centre is a mean and needn't be a level. Weight in a distant band can pull a mark far out, and the centre too.", "The shares of the highest filled and the lowest empty state are means over any states that are degenerate with them. Those within 0.3 eV can differ, since a flatter band nearby can outweigh that state.", "These states are calculated without spin–orbit coupling, which would split Se 4p.", "The remaining notes are on the crystal's structure and ground state.", "The gap in r²SCAN is typically 20 to 30% too narrow, by our tests."], "caution": "Some of these results are doubtful; see the notes after them.", "values": {"filled_shells": {"Zn 3d": {"electrons_per_atom": 10.0, "centre_eV": -6.44, "lower_mark_eV": -6.7, "upper_mark_eV": -5.7}, "Se 4p": {"electrons_per_atom": 5.2, "centre_eV": -2.46, "lower_mark_eV": -5.6, "upper_mark_eV": -0.8}, "S 3p": {"electrons_per_atom": 5.2, "centre_eV": -2.97, "lower_mark_eV": -6.0, "upper_mark_eV": -1.2}}, "shares_within_0.3_eV_of_the_valence_band_top_percent": {"Se 4p": 74, "S 3p": 16, "Zn 3d": 7, "the rest": 3}, "shares_within_0.3_eV_of_the_conduction_band_bottom_percent": {"S 3p": 4, "Se 4p": 3, "the rest": 93}, "shares_of_the_highest_filled_state_percent": {"Se 4p": 76, "S 3p": 15, "Zn 3d": 8, "the rest": 2}, "shares_of_the_lowest_empty_state_percent": {"the rest": 99}}, "structure": {"cell": {"a": 3.908, "c": 19.163}, "sites": [["Zn", "3a", 0, 0, 0], ["Zn", "3a", 0, 0, 0.4926], ["Se", "3a", 0, 0, 0.6207], ["S", "3a", 0, 0, 0.1216]], "relaxed_in": "r²SCAN", "starting_structure": "a calculated one from the Materials Project"}, "ground_state": {"method": "r²SCAN", "program": "our DFT code", "energy_above_hull_meV_per_atom": 13, "magnetic_order": "none"}, "notes_on_the_results": {"notes": ["The rest of the states lies in shells that aren't named, such as most elements' outer s, or in no orbital, as between the atoms. At the conduction-band bottom it is so large that the named shells are a poor description. Most metals' empty p shells aren't projected on, so their neighbours' counts and shares take in part of that weight."]}, "run_times": {"this_property": ["Our DFT code, r²SCAN single point with density of states (4 atoms, 8×8×8 k-mesh, 17×17×17 k-mesh for the density of states): 22 s on 4 vCPUs (AMD EPYC)."]}}